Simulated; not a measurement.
{"film": "amorphous In–Ga–Zn oxide (In:Ga:Zn = 5:1:3)", "defect": "an oxygen vacancy", "method": "Plane-wave PAW DFT in VASP 6.6.1, with the potentials In_d, Ga_d_GW, Zn, O and H, at 450 eV, in a periodic amorphous cell of about 72 metal atoms, made self-consistent at the one k-point (¼, ¼, ¼). Each run begins with a rough one in PBEsol, which in a charged cell gives a BRMIX warning, as it starts from neutral atoms. Every run is a single point at a structure that r²SCAN relaxed in our DFT code, in a cell that a learned potential had quenched. A defect's structure is a minimum from a search about one site. It needn't be the lowest there, nor its charge the stable one. The cell has one defect for about 100 O, and a uniform background cancels any charge. Its O are matched to the perfect film's by the least movement, which also names any vacant site, and a distance from the defect is from the nearest of that site and its H. The O K edge is the absorption of X-rays by one O's 1s electron, in the dipole approximation, as the mean of three polarisations. The cell is made self-consistent, without spin, with a whole 1s electron or half of one taken from that O and from the cell, in the meta-GGA r²SCAN or LAK. With that density held, the empty levels are found at four special k-points. A line's energy is its level, plus the cost in total energy of the whole hole in the same functional, plus one constant for each method, which puts crystalline ZnO's highest peak at 537.6 eV, the median of seven published spectra, which span 1.1 eV. Lines are Gaussians, 1 eV wide at half height, and there are no vibrations or excitations of a second electron. Everything is for 528 to 548 eV. The edge is where the cross-section first reaches 0.25 Mb, the mean energy is weighted by it, and a peak is a maximum that stands out by 3% of the highest. An initial-state shift is the depth of r²SCAN's 1s level with no hole, less the mean in the perfect cell. For that, the levels of the half of the atoms that lie furthest from the defect are aligned with the perfect cell's. The O is the hydroxyl's, or at a vacancy the one within 4 Å whose level the vacancy changes most, up or down. It's compared with the O at the same site of the perfect film. A film's spectrum would be the mean over all its O. The initial-state shifts aren't corrected for the charged defect's periodic images or background. In, Ga and Zn count as bonded to O within 2.65, 2.35 and 2.5 Å, and to H within 2.45, 2.2 and 2.25, and H to O within 1.3.", "film's_making": "The film is modelled by 6 cubic, periodic and stoichiometric cells of 168 atoms, with no surface and no hydrogen of their own. A learned potential cooled each from a melt, at 10 K/ps from 1,900 to 700 K, at no pressure. 2 more of this film's cells were dropped for beginning to crystallise. r²SCAN relaxed the cells to zero pressure, though a cube keeps a shear stress of about 1 GPa, and aged them: it put a vacancy (neutral, and +2) or a proton at each O, or a hydride beside each metal atom, relaxed, undid that and relaxed again, and kept any form that was over 0.04 eV lower with no O–O or metal–metal bond. A wider search can still find lower ones. A sputtered or ALD film isn't made so, and its structure may differ.", "known_errors": "At three sites in r²SCAN with a whole hole, a 3×3×3 mesh in place of the four k-points changed the cross-section by 1% on average, and moved the edge and peaks by at most 0.1 eV, though a faint peak can come or go. No larger cell was tried, and no second code has repeated a spectrum.", "lab_check": "Six measured peaks of crystalline β-Ga₂O₃, In₂O₃ and Mg(OH)₂ were compared with our nearest ones. On the scale that we had fixed beforehand, from the highest peaks of ZnO and MgO, r²SCAN's with a whole hole were 1.0 eV off on average, or 30% of the peaks' spacing, which misses our bar of 15%. That matched different peaks of MgO, so after seeing the spectra we set the scale here on ZnO alone. On it the miss is 0.5 eV (15%) with a whole hole in either functional, which is no fresh test. Half a hole does as well on the oxides, but gives no separate first peak in the hydroxide. The heights weren't checked, and we found no measured spectrum of a film like these or of a defect.", "series": "O K edges: oxygen vacancies in amorphous In–Ga–Zn oxide (In:Ga:Zn = 5:1:3)", "cell": {"name": "cell 3, site 164", "atoms_with_no_defect": "In40 Ga8 Zn24 O96", "side_Å": 12.96, "film's_density_g/cm³": 6.31}, "charge": "+2", "metals_about_the_vacant_site_in_the_perfect_film": "In3Ga", "atoms_within_4_Å_of_the_defect_or_described_below,_by_their_numbers_in_this_cell,_xyz_in_Å": "the vacant site: 0.00 0.00 0.00; In 17: -1.67 -1.11 -1.14; In 5: 0.63 -1.58 1.58; O 165: -0.43 0.08 -2.45; Ga 45: 1.27 0.80 -2.00; O 131: -2.50 0.56 -0.15; O 72: -1.28 -0.86 2.06; In 21: -1.56 1.21 1.69; O 132: -0.56 -2.55 -0.04; O 123: 2.22 1.31 -0.49; O 90: 1.93 0.10 1.89; O 140: -0.13 2.58 1.01; O 100: 2.25 -0.90 -1.87; O 146: 2.25 -2.34 0.54; In 39: 3.33 -0.42 0.07; O 129: 0.34 2.56 -2.21; In 10: 1.98 2.58 1.05; Zn 62: -0.20 3.68 -0.76; Zn 69: -1.48 1.90 -2.96; O 111: -3.23 -2.11 0.24; Zn 53: 2.24 -2.83 -1.41; In 12: -1.98 -3.01 1.73", "about_this_form": ["A wider search in r²SCAN has since found a lower form at this site and charge."], "O": "atom 165", "is": "the most changed O within 4 Å", "neighbours_(and_how_many_O_each_metal_has)": "Ga at 1.90 Å (5 O), Zn at 2.16 Å (4 O), In at 2.16 Å (5 O), Zn at 2.17 Å (5 O)", "from_the_defect_Å": 2.49, "in_the_perfect_film": "Ga at 1.93 Å (5 O), Zn at 2.04 Å (4 O), Zn at 2.08 Å (5 O), In at 2.21 Å (6 O)", "moved_from_there_Å": 0.19, "initial-state_shift_in_r²SCAN_eV": 0.34, "of_which_the_change_from_the_perfect_film_eV": 0.43, "absorption_in_the_perfect_film": {"cross-section_in_Mb_at_every_0.5_eV_from_528_eV": {"r²SCAN, whole hole": "0.00 0.00 0.00 0.00 0.01 0.02 0.08 0.18 0.35 0.54 0.75 1.04 1.13 0.94 0.73 0.61 0.56 0.57 0.62 0.60 0.50 0.47 0.54 0.59 0.62 0.71 0.79 0.80 0.69 0.58 0.51 0.44 0.37 0.33 0.34 0.35 0.36 0.41 0.43 0.41 0.40", "r²SCAN, half a hole": "0.00 0.00 0.00 0.01 0.02 0.06 0.13 0.23 0.36 0.51 0.76 1.05 1.12 1.03 0.89 0.76 0.67 0.71 0.77 0.68 0.56 0.57 0.59 0.58 0.67 0.80 0.93 0.96 0.90 0.80 0.67 0.53 0.46 0.44 0.43 0.41 0.45 0.48 0.48 0.49 0.46", "LAK, whole hole": "0.00 0.00 0.00 0.00 0.01 0.03 0.09 0.20 0.38 0.57 0.80 1.07 1.07 0.86 0.69 0.58 0.54 0.55 0.59 0.56 0.47 0.45 0.51 0.56 0.59 0.65 0.74 0.75 0.67 0.58 0.52 0.44 0.37 0.33 0.34 0.35 0.36 0.41 0.41 0.39 0.38"}, "peaks_in_eV_(and_Mb)": {"r²SCAN, whole hole": "533.8 (1.14), 537.2 (0.62), 541.2 (0.81)", "r²SCAN, half a hole": "533.9 (1.12), 536.9 (0.77), 541.4 (0.96)", "LAK, whole hole": "533.7 (1.12), 537.1 (0.59), 541.3 (0.77), 546.7 (0.42)"}, "edge_eV": {"r²SCAN, whole hole": 531.73, "r²SCAN, half a hole": 531.58, "LAK, whole hole": 531.65}, "mean_energy_eV": {"r²SCAN, whole hole": 538.83, "r²SCAN, half a hole": 539.02, "LAK, whole hole": 538.78}}, "absorption_with_the_defect": {"cross-section_in_Mb_at_every_0.5_eV_from_528_eV": {"r²SCAN, whole hole": "0.00 0.00 0.00 0.00 0.01 0.03 0.11 0.22 0.36 0.56 0.79 1.04 1.25 1.22 0.97 0.75 0.61 0.56 0.57 0.59 0.53 0.43 0.43 0.48 0.48 0.48 0.52 0.56 0.52 0.44 0.41 0.40 0.40 0.37 0.34 0.34 0.37 0.39 0.42 0.44 0.47", "r²SCAN, half a hole": "0.00 0.00 0.00 0.00 0.02 0.07 0.16 0.26 0.38 0.51 0.69 1.00 1.26 1.26 1.18 1.05 0.87 0.76 0.77 0.73 0.61 0.55 0.58 0.57 0.56 0.60 0.66 0.65 0.57 0.52 0.50 0.50 0.46 0.42 0.41 0.42 0.44 0.45 0.47 0.50 0.53", "LAK, whole hole": "0.00 0.00 0.00 0.00 0.01 0.05 0.13 0.24 0.38 0.60 0.83 1.06 1.24 1.15 0.90 0.71 0.59 0.54 0.56 0.57 0.50 0.41 0.41 0.46 0.46 0.45 0.47 0.51 0.49 0.44 0.41 0.41 0.40 0.36 0.34 0.34 0.37 0.39 0.42 0.44 0.46"}, "peaks_in_eV_(and_Mb)": {"r²SCAN, whole hole": "534.2 (1.28), 537.4 (0.59), 541.5 (0.56)", "r²SCAN, half a hole": "534.2 (1.29), 541.2 (0.67)", "LAK, whole hole": "534.1 (1.25), 537.4 (0.58), 541.6 (0.51)"}, "edge_eV": {"r²SCAN, whole hole": 531.62, "r²SCAN, half a hole": 531.46, "LAK, whole hole": 531.53}, "mean_energy_eV": {"r²SCAN, whole hole": 538.46, "r²SCAN, half a hole": 538.59, "LAK, whole hole": 538.4}}, "change_from_the_perfect_film_eV": {"edge": {"r²SCAN, whole hole": -0.11, "r²SCAN, half a hole": -0.11, "LAK, whole hole": -0.12}, "mean energy": {"r²SCAN, whole hole": -0.38, "r²SCAN, half a hole": -0.43, "LAK, whole hole": -0.38}}, "run_times": ["r²SCAN ground state, with core levels and field gradients, in VASP, 2 runs (167 to 168 atoms): 543 to 741 s each on 16 vCPUs (AMD EPYC, Intel Xeon).", "r²SCAN single point with a core hole, and its absorption at that density, in VASP, 2 runs (167 to 168 atoms): 2,621 to 2,676 s each on 16 vCPUs (AMD EPYC).", "r²SCAN single point with half a core hole, and its absorption at that density, in VASP, 2 runs (167 to 168 atoms): 2,012 to 2,724 s each on 16 vCPUs (AMD EPYC).", "LAK single point with a core hole, and its absorption at that density, in VASP, 2 runs (167 to 168 atoms): 1,666 to 2,332 s each on 16 vCPUs (AMD EPYC).", "LAK ground state, with core levels and field gradients, in VASP, 2 runs (167 to 168 atoms): 601 to 938 s each on 16 vCPUs (AMD EPYC, Intel Xeon)."]}